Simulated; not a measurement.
{"formula": "Ti3Si", "space_group": "P4_2/n", "property": "magnetic ground state among collinear orders", "method": {"name": "r²SCAN", "program": "dft", "known_error": "On metals with no moment on V to Ni or in an f shell in our tests, it told rightly whether a magnet has a net moment or is an antiferromagnet in 4 of 7, gave moments to 7 of 18 that have no magnetic order, and made weak magnets' moments several times too large."}, "notes": ["The moments are spins alone, and a site's is that within a sphere whose radius is about 0.4 of its atom's shortest bond.", "A label such as Ti1 counts that element's sites, in the structure's order.", "r²SCAN can give a metal moments that are too large, or that the real one lacks, and can choose the wrong order."], "caution": "Some of these results are doubtful; see the notes after them.", "structure": {"origin_choice": 2, "cell": {"a": 10.14, "c": 5.094}, "sites": [["Ti", "8g", 0.0334, 0.5705, 0.2463], ["Ti", "8g", 0.1069, 0.2203, 0.0289], ["Ti", "8g", 0.1414, 0.6677, 0.7168], ["Si", "8g", 0.0456, 0.2062, 0.5359]], "relaxed_in": "r²SCAN", "starting_structure": "a calculated one from the Materials Project"}, "values": {"magnetic_order": "antiferromagnetic", "kind_of_order_is_decided_in_this_method": true, "net_moment_μB_per_formula_unit": 0.0, "site_moments_μB": {"Ti1": [0.43, -0.43], "Ti2": [0.17, -0.17], "Ti3": [0.6, -0.6]}, "list_of_orders": [{"order": "spins opposed in none of the Ti3–Ti3 pairs at 2.74 Å, none of the Ti1–Ti3 pairs at 2.83 Å and all of the Ti1–Ti1 pairs at 2.92 Å (0.5 μB on only 2/3 of the Ti)", "energy_meV_per_magnetic_atom": -14.8}, {"order": "spins opposed in all of the Ti3–Ti3 pairs at 2.74 Å, none of the Ti1–Ti3 pairs at 2.83 Å, half of the Ti1–Ti2 pairs at 2.85 Å, all of the Ti1–Ti1 pairs at 2.92 Å and half of the Ti2–Ti2 pairs at 3.03 Å (0.2 μB on only 5/6 of the Ti)", "energy_meV_per_magnetic_atom": -4.4}, {"order": "spins opposed in none of the Ti3–Ti3 pairs at 2.74 Å, half of the Ti1–Ti3 pairs at 2.83 Å and all of the Ti1–Ti1 pairs at 2.92 Å (0.2 to 0.5 μB on only 2/3 of the Ti)", "energy_meV_per_magnetic_atom": -3.7}, {"order": "no moments", "energy_meV_per_magnetic_atom": 0}]}, "ground_state": {"method": "r²SCAN", "program": "dft", "energy_above_hull_meV_per_atom": 8}, "notes_on_the_results": {"notes": ["By their coarse meshes of k-points, the list's energies can be several meV off.", "Spins are parallel out to 2.81 Å, and opposed in all of the Ti1–Ti1 pairs at 2.97 Å and in all of the Ti1–Ti3 pairs at 3.00 Å.", "This is the lowest state found from 84 collinear starts. The list's distances and energies, per magnetic atom, are from rougher runs with fewer k-points, on the structure relaxed from parallel spins. The order that ends lowest has none of Ti3–Ti3 at 2.74 Å, none of Ti1–Ti3 at 2.83 Å, all of Ti1–Ti2 at 2.85 Å, all of Ti1–Ti1 at 2.92 Å and none of Ti2–Ti2 at 3.03 Å opposed. With the two compared states relaxed and with the full k-points, this state lies 18.8 meV per magnetic atom below the state without moments. The list leaves out further states, from −3.4 up. The atoms that count as magnetic here are 2/3 of the Ti."]}}